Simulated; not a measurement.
{"formula": "HgCd2O3", "space_group": "Imm2", "property": "band gap", "method": {"name": "HSE06, without phonons or spin–orbit coupling, but for the values that name the coupling", "program": "dft", "known_error": "In our tests on 31 oxides and halides of Zn, Cd, Ga, In, Ge, Sn or Sb, HSE06's gap was nearly always narrower than the measured one, by 0.55 eV on average."}, "notes": ["The change that spin–orbit coupling makes to the gap is from HSE06 made self-consistent with it.", "The remaining notes are on the crystal's structure and ground state.", "The ground state's two gaps alone don't show whether spin–orbit coupling has inverted the bands."], "caution": "Some of these results are doubtful; see the notes after them.", "structure": {"cell": {"a": 3.616, "b": 10.871, "c": 5.12}, "sites": [["Hg", "2a", 0, 0, 0], ["Cd", "4d", 0, 0.3329, 0.0072], ["O", "2b", 0, 0.5, 0.7689], ["O", "4d", 0, 0.1714, 0.7496]], "relaxed_in": "r²SCAN", "starting_structure": "a calculated one from the Alexandria database"}, "values": {"band_gap_eV": 0.31, "gap_type": "direct", "valence_top_at": "Γ", "conduction_bottom_at": "Γ", "least_direct_gap_eV": 0.31, "band_gap_with_spin_orbit_eV": 0.25, "least_direct_gap_with_spin_orbit_eV": 0.25}, "ground_state": {"method": "r²SCAN", "program": "dft", "energy_above_hull_meV_per_atom": 136, "band_gap_eV": 0.0, "band_gap_with_spin_orbit_eV": 0.06, "magnetic_order": "none"}, "notes_on_the_results": {"notes": ["In so narrow a gap the coupling may have inverted the bands, which this calculation doesn't check.", "The remaining notes are on the crystal's structure and ground state.", "Another structure of this formula, one from Alexandria in space group R-3m, lies 130 meV per atom below the crystal.", "The ground state's bands, in r²SCAN, touch or overlap only slightly, and that functional can close a real gap."]}, "run_times": {"this_property": ["HSE06 single point with band energies, 3 runs (6 atoms, 144 k-points): from 20 s (bands at 2 k-points) to 25 s (bands at 5 k-points) on 16 vCPUs (AMD EPYC), summing to 67 s.", "HSE06+SOC single point with band energies, 3 runs (6 atoms, 144 k-points): from 3.0 min to 3.6 min (both of those: bands at 5 k-points) on 16 vCPUs (AMD EPYC), summing to 10 min.", "Together these used 3.0 vCPU-hours."]}}